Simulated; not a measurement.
{"material": "monolayer phosphorene on Ti₂CCl₂", "family": "contacts to monolayer semiconductors", "design": {"channel": "phosphorene", "contact": "Ti2CCl2", "face": null}, "system": "monolayer phosphorene on Ti₂CCl₂", "channel": "phosphorene", "contact": "Ti₂CCl₂", "contact_structure": "chlorine-ended MXene", "contact_face": "(0001)", "method": "One unstrained sheet on a slab of the contact, relaxed in r²SCAN+rVV10 by our DFT code, with 0.1 eV of Gaussian smearing, from a structure that the learned potential PET-MAD had chosen and relaxed. The free sheet's HSE06 band edges, with spin–orbit shifts from r²SCAN in VASP, are placed by the electrostatic potential at the sheet's innermost atoms. The values are the cells' weighted mean.", "check_against_measurements": {"summary": "Against published spectra of 18 monolayers on clean conductors (such as those of Bruix et al.), hole barriers were 0.20 eV off (root mean square, and 0.64 at worst), and the change from one channel to another 0.13 eV off, while three monolayer transistors' electron barriers (Xing et al. and Liu et al.) were 0.16 to 0.63 eV under the calculated ones. The change from one contact to another is much less sure: in those spectra it was 0.23 eV off, no better than predicting no change (0.20), and in devices, mostly of thicker flakes that were calculated as one sheet, it was 0.34 eV off against 0.42, a gain that rests on one laboratory's series, with only 5 of 14 large calculated changes measured at half their size or more. One more measured contact gave no result, as its relaxation didn't settle. A later comparison, with one spectrum each of MoSSe, WSSe, PtTe₂, phosphorene, arsenene and PbI₂ (such as that of Sakano et al.), was worse: their hole barriers were 0.38 eV off (0.73 for phosphorene), and a change of channel 0.41 eV, against 0.73 for predicting none. Beyond those, only the dichalcogenides of Mo and W, PtSe₂, InSe and GaSe were compared. The other properties, the metallic compounds and most of the other contacts weren't.", "properties": {"electron barrier": {"bar": "missed, with an error of 0.23 eV in a change of contact in spectra, against 0.20 for predicting no change, though it met the bar in devices and, over all the spectra, for a change of channel", "least_change_taken_as_resolved": "0.45 eV"}, "hole barrier": {"bar": "missed, with an error of 0.23 eV in a change of contact in spectra, against 0.20 for predicting no change, though it met the bar in devices and, over all the spectra, for a change of channel", "least_change_taken_as_resolved": "0.45 eV"}}, "failed": {"a barrier's change between two contacts, against spectra": "an error in a change of 0.23 eV, against a bar of 0.40 and 0.20 for predicting no change, though it beat that against devices"}}, "limits": "This is an ideal, clean and static contact to an undoped sheet, unlike a metal that is evaporated straight onto one. The free sheet's edges are moved rigidly, which leaves out the contact's screening of the gap and the mixing of their states. Barriers read from transistors can be far lower. Only pure Fe, Co and Ni have spin, and no charge density wave is looked for, though a contact's free top layer can relax into one. The sheet can shift one thin slab's work function by up to about 0.3 eV.", "definitions": "The electron barrier is the sheet's conduction edge less the Fermi level, and the hole barrier the Fermi level less its valence edge. The spacing is between the two facing planes of atoms. The work of separation parts the two without letting either relax.", "free_sheet": {"structure": "black phosphorus", "lattice_A": [3.287, 4.587], "ionisation_energy_eV": 5.432, "electron_affinity_eV": 3.915}, "values": {"electron_barrier_eV": 0.815, "hole_barrier_eV": 0.702, "work_function_of_slab_underside_eV": 4.654, "vacuum_level_change_on_adding_sheet_eV": 0.087, "rigid_work_of_separation_J_per_m2": 0.26, "spacing_between_outer_planes_A": 3.446}, "cells": [{"contact_thickness": "2 layers", "contact_strains": [0.0155, -0.0049], "area_A2": 90.45, "weight": 1, "values": {"electron_barrier_eV": 0.815, "hole_barrier_eV": 0.702, "work_function_of_slab_underside_eV": 4.654, "vacuum_level_change_on_adding_sheet_eV": 0.087, "rigid_work_of_separation_J_per_m2": 0.26, "spacing_between_outer_planes_A": 3.446}, "largest_force_eV_per_A": 0.01, "structure_from_learned_potential": {"cell_A": [[3.287, 4.587, 0.0], [-13.147, 9.173, 0.0], [0.0, 0.0, 33.877]], "symbols": ["P", "P", "P", "P", "P", "P", "P", "P", "P", "P", "P", "P", "P", "P", "P", "P", "P", "P", "P", "P", "P", "P", "P", "P", "Cl", "Cl", "Cl", "Cl", "Cl", "Cl", "Cl", "Cl", "Cl", "Cl", "Ti", "Ti", "Ti", "Ti", "Ti", "Ti", "Ti", "Ti", "Ti", "Ti", "C", "C", "C", "C", "C", "C", "C", "C", "C", "C", "Ti", "Ti", "Ti", "Ti", "Ti", "Ti", "Ti", "Ti", "Ti", "Ti", "Cl", "Cl", "Cl", "Cl", "Cl", "Cl", "Cl", "Cl", "Cl", "Cl", "Cl", "Cl", "Cl", "Cl", "Cl", "Cl", "Cl", "Cl", "Cl", "Cl", "Ti", "Ti", "Ti", "Ti", "Ti", "Ti", "Ti", "Ti", "Ti", "Ti", "C", "C", "C", "C", "C", "C", "C", "C", "C", "C", "Ti", "Ti", "Ti", "Ti", "Ti", "Ti", "Ti", "Ti", "Ti", "Ti", "Cl", "Cl", "Cl", "Cl", "Cl", "Cl", "Cl", "Cl", "Cl", "Cl"], "positions_A": [[-20.257, 20.851, 26.847], [-18.616, 22.311, 26.827], [-18.631, 23.155, 24.756], [-20.266, 24.628, 24.798], [-16.98, 16.255, 26.83], [-15.339, 17.714, 26.825], [-15.337, 18.549, 24.749], [-16.975, 20.02, 24.746], [-16.976, 20.849, 26.823], [-15.332, 22.304, 26.814], [-15.336, 23.139, 24.74], [-16.977, 24.606, 24.769], [-13.702, 16.248, 26.847], [-12.054, 17.702, 26.866], [-12.046, 18.519, 24.788], [-13.679, 19.996, 24.76], [-10.399, 11.685, 26.877], [-8.751, 13.141, 26.847], [-8.751, 13.976, 24.771], [-10.407, 15.426, 24.776], [-10.402, 16.25, 26.857], [-8.766, 17.721, 26.851], [-8.758, 18.543, 24.769], [-10.412, 19.995, 24.772], [0.326, 3.232, 21.289], [-0.007, 0.017, 21.284], [-2.304, 5.07, 21.276], [-2.628, 1.859, 21.284], [-4.937, 6.902, 21.286], [-5.258, 3.684, 21.284], [-7.558, 8.733, 21.287], [-7.889, 5.525, 21.278], [-10.19, 10.566, 21.278], [-10.521, 7.364, 21.285], [1.422, 4.751, 19.625], [1.092, 1.542, 19.624], [-1.204, 6.588, 19.622], [-1.532, 3.376, 19.623], [-3.834, 8.419, 19.623], [-4.167, 5.211, 19.624], [-6.467, 10.256, 19.624], [-6.792, 7.047, 19.623], [-9.092, 12.092, 19.623], [-9.421, 8.878, 19.623], [-0.439, 4.902, 18.519], [-0.768, 1.69, 18.519], [-3.069, 6.736, 18.519], [-3.397, 3.526, 18.519], [-5.698, 8.571, 18.519], [-6.028, 5.36, 18.519], [-8.328, 10.406, 18.519], [-8.656, 7.194, 18.519], [2.19, 3.066, 18.52], [-11.286, 9.03, 18.52], [0.327, 3.22, 17.41], [-0.003, 0.01, 17.411], [-2.303, 5.055, 17.411], [-2.631, 1.844, 17.411], [-4.932, 6.889, 17.41], [-5.261, 3.679, 17.41], [-7.562, 8.725, 17.411], [-7.89, 5.514, 17.411], [-10.191, 10.559, 17.411], [-10.52, 7.348, 17.41], [1.424, 4.739, 15.755], [1.096, 1.529, 15.755], [-1.205, 6.574, 15.755], [-1.534, 3.364, 15.755], [-3.834, 8.409, 15.755], [-4.163, 5.198, 15.755], [-6.464, 10.243, 15.755], [-6.792, 7.033, 15.755], [-9.093, 12.078, 15.755], [-9.422, 8.867, 15.755], [0.329, 3.211, 12.537], [0.0, 0.0, 12.537], [-2.301, 5.045, 12.537], [-2.629, 1.835, 12.537], [-4.93, 6.88, 12.537], [-5.259, 3.669, 12.537], [-7.559, 8.714, 12.537], [-7.888, 5.504, 12.537], [-10.189, 10.549, 12.537], [-10.517, 7.338, 12.537], [1.424, 4.739, 10.876], [1.096, 1.529, 10.876], [-1.205, 6.574, 10.876], [-1.534, 3.364, 10.876], [-3.834, 8.409, 10.876], [-4.163, 5.198, 10.876], [-6.464, 10.243, 10.876], [-6.792, 7.033, 10.876], [-9.093, 12.078, 10.876], [-9.422, 8.867, 10.876], [-0.438, 4.892, 9.77], [-0.767, 1.682, 9.77], [-3.068, 6.727, 9.77], [-3.396, 3.516, 9.77], [-5.697, 8.562, 9.77], [-6.026, 5.351, 9.77], [-8.326, 10.396, 9.77], [-8.655, 7.186, 9.77], [2.191, 3.058, 9.77], [-11.284, 9.02, 9.77], [0.329, 3.211, 8.66], [0.0, 0.0, 8.66], [-2.301, 5.045, 8.66], [-2.629, 1.835, 8.66], [-4.93, 6.88, 8.66], [-5.259, 3.669, 8.66], [-7.559, 8.714, 8.66], [-7.888, 5.504, 8.66], [-10.189, 10.549, 8.66], [-10.517, 7.338, 8.66], [1.424, 4.739, 7.0], [1.096, 1.529, 7.0], [-1.205, 6.574, 7.0], [-1.534, 3.364, 7.0], [-3.834, 8.409, 7.0], [-4.163, 5.198, 7.0], [-6.464, 10.243, 7.0], [-6.792, 7.033, 7.0], [-9.093, 12.078, 7.0], [-9.422, 8.867, 7.0]]}, "structure_after_dft": {"cell_A": [[3.287, 4.587, 0.0], [-13.147, 9.173, 0.0], [0.0, 0.0, 33.877]], "symbols": ["P", "P", "P", "P", "P", "P", "P", "P", "P", "P", "P", "P", "P", "P", "P", "P", "P", "P", "P", "P", "P", "P", "P", "P", "Cl", "Cl", "Cl", "Cl", "Cl", "Cl", "Cl", "Cl", "Cl", "Cl", "Ti", "Ti", "Ti", "Ti", "Ti", "Ti", "Ti", "Ti", "Ti", "Ti", "C", "C", "C", "C", "C", "C", "C", "C", "C", "C", "Ti", "Ti", "Ti", "Ti", "Ti", "Ti", "Ti", "Ti", "Ti", "Ti", "Cl", "Cl", "Cl", "Cl", "Cl", "Cl", "Cl", "Cl", "Cl", "Cl", "Cl", "Cl", "Cl", "Cl", "Cl", "Cl", "Cl", "Cl", "Cl", "Cl", "Ti", "Ti", "Ti", "Ti", "Ti", "Ti", "Ti", "Ti", "Ti", "Ti", "C", "C", "C", "C", "C", "C", "C", "C", "C", "C", "Ti", "Ti", "Ti", "Ti", "Ti", "Ti", "Ti", "Ti", "Ti", "Ti", "Cl", "Cl", "Cl", "Cl", "Cl", "Cl", "Cl", "Cl", "Cl", "Cl"], "positions_A": [[-20.257, 20.845, 26.754], [-18.615, 22.316, 26.748], [-18.622, 23.142, 24.658], [-20.258, 24.626, 24.681], [-16.969, 16.256, 26.75], [-15.327, 17.726, 26.753], [-15.328, 18.553, 24.661], [-16.97, 20.027, 24.652], [-16.972, 20.846, 26.743], [-15.325, 22.313, 26.744], [-15.327, 23.133, 24.652], [-16.971, 24.605, 24.662], [-13.688, 16.25, 26.753], [-12.042, 17.718, 26.771], [-12.04, 18.532, 24.682], [-13.675, 20.015, 24.661], [-10.396, 11.681, 26.771], [-8.749, 13.148, 26.756], [-8.746, 13.97, 24.662], [-10.397, 15.437, 24.65], [-10.393, 16.252, 26.747], [-8.758, 17.733, 26.746], [-8.753, 18.548, 24.648], [-10.405, 20.015, 24.658], [0.327, 3.232, 21.219], [-0.006, 0.018, 21.216], [-2.302, 5.07, 21.209], [-2.628, 1.857, 21.216], [-4.936, 6.9, 21.218], [-5.259, 3.685, 21.214], [-7.558, 8.734, 21.218], [-7.889, 5.525, 21.211], [-10.189, 10.566, 21.209], [-10.519, 7.364, 21.214], [1.423, 4.753, 19.551], [1.093, 1.544, 19.551], [-1.205, 6.59, 19.549], [-1.532, 3.378, 19.55], [-3.834, 8.421, 19.551], [-4.166, 5.213, 19.55], [-6.466, 10.258, 19.55], [-6.792, 7.049, 19.55], [-9.092, 12.093, 19.549], [-9.421, 8.881, 19.549], [-0.439, 4.903, 18.467], [-0.768, 1.692, 18.467], [-3.069, 6.737, 18.466], [-3.396, 3.527, 18.467], [-5.697, 8.572, 18.467], [-6.027, 5.361, 18.467], [-8.327, 10.407, 18.466], [-8.656, 7.195, 18.466], [2.19, 3.068, 18.467], [-11.285, 9.031, 18.467], [0.327, 3.216, 17.383], [-0.002, 0.006, 17.384], [-2.302, 5.051, 17.383], [-2.63, 1.841, 17.383], [-4.932, 6.886, 17.383], [-5.26, 3.675, 17.383], [-7.56, 8.721, 17.383], [-7.89, 5.509, 17.384], [-10.19, 10.555, 17.383], [-10.519, 7.345, 17.383], [1.424, 4.739, 15.72], [1.096, 1.529, 15.72], [-1.205, 6.574, 15.72], [-1.534, 3.364, 15.72], [-3.834, 8.409, 15.72], [-4.163, 5.198, 15.72], [-6.464, 10.243, 15.72], [-6.792, 7.033, 15.72], [-9.093, 12.078, 15.72], [-9.422, 8.867, 15.72], [0.329, 3.211, 12.613], [0.0, 0.0, 12.613], [-2.301, 5.045, 12.613], [-2.629, 1.835, 12.613], [-4.93, 6.88, 12.613], [-5.259, 3.669, 12.613], [-7.559, 8.714, 12.613], [-7.888, 5.504, 12.613], [-10.189, 10.549, 12.613], [-10.517, 7.338, 12.613], [1.424, 4.739, 10.949], [1.096, 1.529, 10.949], [-1.205, 6.574, 10.949], [-1.534, 3.364, 10.949], [-3.834, 8.409, 10.949], [-4.163, 5.198, 10.949], [-6.464, 10.243, 10.949], [-6.792, 7.033, 10.949], [-9.093, 12.078, 10.949], [-9.422, 8.867, 10.949], [-0.438, 4.892, 9.866], [-0.767, 1.682, 9.866], [-3.068, 6.727, 9.866], [-3.396, 3.516, 9.866], [-5.697, 8.562, 9.866], [-6.026, 5.351, 9.866], [-8.326, 10.396, 9.866], [-8.655, 7.186, 9.866], [2.191, 3.058, 9.866], [-11.284, 9.02, 9.866], [0.329, 3.211, 8.783], [0.0, 0.0, 8.783], [-2.301, 5.045, 8.783], [-2.629, 1.835, 8.783], [-4.93, 6.88, 8.783], [-5.259, 3.669, 8.783], [-7.559, 8.714, 8.783], [-7.888, 5.504, 8.783], [-10.189, 10.549, 8.783], [-10.517, 7.338, 8.783], [1.424, 4.739, 7.118], [1.096, 1.529, 7.118], [-1.205, 6.574, 7.118], [-1.534, 3.364, 7.118], [-3.834, 8.409, 7.118], [-4.163, 5.198, 7.118], [-6.464, 10.243, 7.118], [-6.792, 7.033, 7.118], [-9.093, 12.078, 7.118], [-9.422, 8.867, 7.118]]}}], "run_times": ["starting structure from the learned potential PET-MAD (124 atoms): 62 s on 16 vCPUs (AMD EPYC).", "r²SCAN+rVV10 relaxation in our DFT code (124 atoms): 376 s on 60 vCPUs (AMD EPYC).", "r²SCAN+rVV10 single point in our DFT code (124 atoms): 198 s on 60 vCPUs (AMD EPYC).", "r²SCAN+rVV10 single points on the whole and its two parts in our DFT code (124 atoms): 189 s on 60 vCPUs (AMD EPYC)."]}